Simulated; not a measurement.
{"formula": "SrYCuTe3", "space_group": "P2_1/m", "property": "band gap", "method": {"name": "HSE06, without phonons or spin–orbit coupling, but for the values that name the coupling", "program": "dft", "known_error": "In our tests on 80 compounds of Cu or Ag, HSE06 missed the measured gap by 0.35 eV on average, and was usually too narrow."}, "notes": ["The change that spin–orbit coupling makes to the gap is from HSE06 made self-consistent with it."], "values": {"band_gap_eV": 1.03, "gap_type": "direct", "valence_top_at": "Γ", "conduction_bottom_at": "Γ", "least_direct_gap_eV": 1.03, "band_gap_with_spin_orbit_eV": 0.89, "least_direct_gap_with_spin_orbit_eV": 0.89}, "structure": {"cell": {"a": 9.071, "b": 4.318, "c": 9.628, "beta": 103.74}, "sites": [["Sr", "2e", 0.1855, 0.25, 0.2452], ["Y", "2e", 0.674, 0.25, 0.1634], ["Cu", "2e", 0.0746, 0.25, 0.577], ["Te", "2e", 0.0977, 0.25, 0.8628], ["Te", "2e", 0.5643, 0.25, 0.8312], ["Te", "2e", 0.7755, 0.25, 0.484]], "relaxed_in": "r²SCAN+rVV10", "starting_structure": "a calculated one from the Alexandria database"}, "ground_state": {"method": "r²SCAN+rVV10", "program": "dft", "energy_above_hull_meV_per_atom": 15, "band_gap_eV": 0.56, "band_gap_with_spin_orbit_eV": 0.49, "magnetic_order": "none"}, "notes_on_the_results": {"notes": ["The remaining notes are on the crystal's structure and ground state.", "The crystal lies 15 meV per atom above another structure of this formula, one from our own calculations in space group Cmcm."]}, "run_times": {"this_property": ["HSE06 single point with band energies (12 atoms, 48 k-points, bands at 3 k-points): 34 s on 16 vCPUs (AMD EPYC).", "HSE06 single point, 2 runs (12 atoms): 11 s (12 k-points) and 23 s (48 k-points) on 16 vCPUs (AMD EPYC).", "HSE06+SOC single point (12 atoms, 12 k-points): 62 s on 16 vCPUs (AMD EPYC).", "Together these used 35 vCPU-minutes."]}}